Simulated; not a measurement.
{"formula": "LaYRu2Si2", "space_group": "P4mm", "property": "Mössbauer parameters", "of": {"nucleus": "99Ru"}, "method": {"name": "r²SCAN", "program": "dft", "known_error": "In our tests its isomer shifts missed 11 measured ones by 0.06 mm/s on average, of a range of 1.9."}, "notes": ["The parameters are for atoms at rest. Velocities are for the γ ray of 89.4 keV. The coupling is eQVzz, for the excited level's tabulated quadrupole moment Q of +231 mb (Stone, IAEA, INDC(NDS)-0833, 2021).", "The isomer shift is against Ru metal, from the density at the nucleus by a straight line that is fitted to the measured shifts of 11 sites. Four of those are complex ions, which we calculated in salts of our own choice. We haven't compared this nucleus's calculated couplings with measured ones."], "values": {"sites": {"Ru": {"isomer_shift_mm_per_s": -0.26, "quadrupole_coupling_mm_per_s": 0.4, "Vzz_1e21_V_per_m2": 5.13, "asymmetry": 0.47, "Vzz_axis": "along c"}}}, "structure": {"cell": {"a": 4.229, "c": 6.858}, "sites": [["La", "1a", 0, 0, 0], ["Y", "1b", 0.5, 0.5, 0.3693], ["Ru", "2c", 0.5, 0, 0.6651], ["Si", "1a", 0, 0, 0.4942], ["Si", "1b", 0.5, 0.5, 0.8403]], "relaxed_in": "r²SCAN", "starting_structure": "a calculated one from the Open Quantum Materials Database"}, "ground_state": {"method": "r²SCAN", "program": "dft", "energy_above_hull_meV_per_atom": 11, "magnetic_order": "none"}, "notes_on_the_results": {"notes": ["By Löwdin's projections, Ru's d orbitals hold 7.51 electrons, and dxy + dx²−y² − (dxz + dyz)/2 − dz² is −0.20, with z along the axis of Vzz. These counts move charge from anions to cations, so they compare only between sites with like neighbours, and to about 0.03 electron. A positive imbalance makes Vzz more positive, but uneven p orbitals, which aren't counted, often outweigh it."]}, "run_times": {"this_property": ["r²SCAN single point with electric field gradients (6 atoms, 3,136 k-points): 15 s on 16 vCPUs (AMD EPYC).", "r²SCAN single point with electric field gradients (6 atoms, 1,452 k-points): 25 s on 4 vCPUs (AMD EPYC).", "r²SCAN single point (6 atoms, 720 k-points): 19 s on 4 vCPUs (AMD EPYC).", "Together these used 6.9 vCPU-minutes."]}}